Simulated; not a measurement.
{"formula": "Ga4SnSb2Se", "space_group": "I-42m", "property": "Seebeck coefficient against doping and temperature", "of": {"carriers": "electrons"}, "method": {"name": "Boltzmann equation at a constant relaxation time, on HSE06's bands with spin–orbit coupling, as our own script fitted them to its levels and r²SCAN's", "program": "The DFT code and BoltzTraP2 26.3.1", "known_error": "In our tests on 16 doped crystals with gaps under 1 eV in r²SCAN, it missed 66 measured coefficients by 20 μV/K in the median, and nine in ten by under 70."}, "notes": ["BoltzTraP2 interpolated the bands from 208 k-points that symmetry leaves distinct, and misses further points near the edges by about 2 meV.", "The undoped values hang on the gap, and the coefficient above all on the assumption that electrons and holes have the same relaxation time. At 300 and 600 K they hold only for a perfect crystal, since a real one's defects can outnumber so few carriers. At 300 K the coefficient can be tens of μV/K off, since the sums count no state over 18 kT from the Fermi level.", "Each mass is that of one parabolic band with as many electrons and the same conductivity or Seebeck coefficient. Those are of the electrons alone, and count the undoped crystal's own among them.", "The values without an axis are for grains of all orientations side by side.", "While one sign of carrier conducts, the coefficient depends on how the relaxation time changes with energy, and not on its length. The second set of values has scattering in proportion to the density of states, which in doped crystals missed measurements by more, nearly always falling short, and sometimes had the wrong sign.", "Doping only moves the Fermi level in the static crystal's bands, which is crude at 10²¹ per cm³. Phonon drag and polarons are left out, and whether the crystal can be so doped or so heated isn't calculated.", "The remaining notes are on the crystal's structure and ground state.", "The ground state's two gaps alone don't show whether spin–orbit coupling has inverted the bands.", "With spin–orbit coupling a gap in r²SCAN+rVV10 is usually too narrow, unless the bands are inverted, so it needn't be nearer the real one than the gap without."], "caution": "Some of these results are doubtful; see the notes after them.", "values": {"net_doping_per_cm3": [1e+18, 1e+19, 1e+20, 1e+21], "seebeck_coefficient_microvolt_per_K": {"300 K": [-241, -129, -47, null], "600 K": [-390, -218, -94, null], "900 K": [-386, -286, -139, null]}, "seebeck_coefficient_with_scattering_by_density_of_states_microvolt_per_K": {"300 K": [-82, -15, -13, null], "600 K": [-220, -73, -30, null], "900 K": [-286, -138, -49, null]}, "seebeck_coefficient_by_axis_microvolt_per_K": {"a": {"300 K": [-241, -130, -48, null], "600 K": [-392, -220, -96, null], "900 K": [-389, -289, -141, null]}, "c": {"300 K": [-240, -127, -45, null], "600 K": [-386, -214, -91, null], "900 K": [-380, -280, -134, null]}}, "conductivity_over_relaxation_time_1e18_per_ohm_m_s": {"300 K": [0.32, 2.3, 16, null], "600 K": [0.22, 2.0, 15, null], "900 K": [0.24, 1.8, 14, null]}, "conductivity_over_relaxation_time_by_axis_1e18_per_ohm_m_s": {"a": {"300 K": [0.31, 2.2, 15, null], "600 K": [0.22, 1.9, 15, null], "900 K": [0.24, 1.7, 14, null]}, "c": {"300 K": [0.35, 2.4, 16, null], "600 K": [0.24, 2.1, 15, null], "900 K": [0.25, 1.8, 14, null]}}, "undoped_seebeck_coefficient_microvolt_per_K": {"300 K": -693, "600 K": -349, "900 K": -244}, "undoped_seebeck_coefficient_with_scattering_by_density_of_states_microvolt_per_K": {"300 K": -966, "600 K": -478, "900 K": -324}, "undoped_seebeck_coefficient_by_axis_microvolt_per_K": {"a": {"300 K": -717, "600 K": -350, "900 K": -247}, "c": {"300 K": -653, "600 K": -347, "900 K": -237}}, "undoped_conductivity_over_relaxation_time_1e18_per_ohm_m_s": {"300 K": 8.1e-06, "600 K": 0.0092, "900 K": 0.14}, "undoped_conductivity_over_relaxation_time_by_axis_1e18_per_ohm_m_s": {"a": {"300 K": 7.7e-06, "600 K": 0.0089, "900 K": 0.13}, "c": {"300 K": 8.9e-06, "600 K": 0.0098, "900 K": 0.14}}, "undoped_carriers_of_each_sign_per_cm3": {"300 K": 18000000000000.0, "600 K": 3.1e+16, "900 K": 5.7e+17}, "fermi_level_above_the_conduction_band_bottom_eV": {"300 K": [0.03, 0.11, 0.3, null], "600 K": [-0.06, 0.07, 0.28, null], "900 K": [-0.16, 0.01, 0.25, null]}, "conductivity_mass_in_electron_masses": {"300 K": [0.088, 0.12, 0.18, null], "600 K": [0.13, 0.14, 0.19, null], "900 K": [0.15, 0.16, 0.2, null]}, "seebeck_mass_in_electron_masses": {"300 K": [0.14, 0.23, 0.34, null], "600 K": [0.22, 0.26, 0.36, null], "900 K": [0.29, 0.31, 0.39, null]}, "highest_power_factor_over_relaxation_time_1e10_W_per_m_K2_s": {"300 K": 4.3, "600 K": 16, "900 K": 35}, "doping_at_that_power_factor_per_cm3": {"300 K": 3e+20, "600 K": 4e+20, "900 K": 4e+20}, "seebeck_coefficient_at_that_power_factor_microvolt_per_K": {"300 K": -32, "600 K": -61, "900 K": -86}, "with_a_coefficient_of_at_least_100_microvolt_per_K": {"highest_power_factor_over_relaxation_time_1e10_W_per_m_K2_s": {"300 K": 3.9, "600 K": 13, "900 K": 32}, "doping_at_that_power_factor_per_cm3": {"300 K": 2e+19, "600 K": 9e+19, "900 K": 3e+20}, "seebeck_coefficient_at_that_power_factor_microvolt_per_K": {"300 K": -104, "600 K": -100, "900 K": -101}}, "gap_of_these_bands_eV": 0.59}, "structure": {"cell": {"a": 6.032, "c": 12.081}, "sites": [["Ga", "8i", 0.2473, 0.2473, 0.3778], ["Sn", "2a", 0, 0, 0], ["Sb", "4d", 0, 0.5, 0.25], ["Se", "2b", 0, 0, 0.5]], "relaxed_in": "r²SCAN+rVV10", "starting_structure": "a calculated one from the Alexandria database"}, "ground_state": {"method": "r²SCAN+rVV10", "program": "dft", "energy_above_hull_meV_per_atom": 47, "magnetic_order": "none"}, "notes_on_the_results": {"notes": ["The bands are r²SCAN's, corrected by a fit to HSE06's own levels at 39 k-points. Near the edges the fit misses a point that is left out of it by about 6 meV, on average.", "The bands have a gap of 0.59 eV, against a gap of 0.23 eV in r²SCAN with spin–orbit coupling. HSE06 was made self-consistent on a thin k-mesh, which can widen a narrow gap by about 0.05 eV.", "Within 0.3 eV of their bottom, the conduction bands have minima at Γ (one valley) and at the zone-boundary point k = (0.5, 0.5, 0) (2 valleys, 0.07 eV higher). Here k is in the reciprocal axes of the conventional cell. Valleys with a barrier of under 15 meV between them count as one.", "The undoped crystal's own electrons and holes change the coefficient by 10 μV/K or more up to 10¹⁸ per cm³ at 900 K, and the second set's often at heavier doping and lower temperature too. Those values hang on the gap, and on giving electrons and holes the same relaxation time.", "A null Seebeck coefficient at one doping is where the Fermi level would lie over 0.5 eV beyond the gap, which wasn't calculated.", "The highest power factor is sought among the dopings of 10¹⁷ to 10²¹ per cm³ that give the coefficient the carriers' own sign, and leave the Fermi level within 0.5 eV of the gap. At 300, 600 and 900 K it is still rising at one of those limits. At 300, 600 and 900 K its coefficient is under 100 μV/K in size, so the carriers' own conduction of heat would leave a poor thermoelectric.", "The remaining notes are on the crystal's structure and ground state.", "In r²SCAN+rVV10, a gap as narrow as this crystal's is often half the real one, or less."]}, "run_times": {"this_property": ["r²SCAN single point, 2 runs (8 atoms): 7 s (75 k-points) and 12 s (200 k-points) on 4 vCPUs (AMD EPYC).", "r²SCAN single point with band energies, 3 runs (8 atoms, 5×5×5 k-mesh): from 8 s (bands at 3 k-points) to 19 s (bands at 70 k-points) on 4 vCPUs (AMD EPYC), summing to 38 s.", "r²SCAN+SOC single point with band energies, 6 runs (8 atoms, 5×5×5 k-mesh): from 10 s (bands at 4 k-points) to 58 s (bands at 104 k-points) on 16 vCPUs, summing to 2.8 min.", "Gaussian-process model of a hybrid's correction to the bands, 3 runs: 2 s each on 4 vCPUs (AMD EPYC), summing to 6 s.", "HSE06+SOC single point with band energies, 2 runs (8 atoms, 16 k-points, light settings): 2.9 min (bands at 19 k-points) and 4.0 min (bands at 15 k-points) on 16 vCPUs (AMD EPYC).", "BoltzTraP2, band interpolation and Boltzmann transport (8 atoms, 12 bands, 208 irreducible k-points): 10 s on 4 vCPUs (AMD EPYC).", "BoltzTraP2, band interpolation and search for valleys (8 atoms, 12 bands, 208 irreducible k-points): 10 s on 4 vCPUs (AMD EPYC).", "Together these used 2.7 vCPU-hours."]}}